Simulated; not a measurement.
{"formula": "Sc2Se3", "space_group": "P-1", "property": "effective masses", "method": {"name": "r²SCAN without spin–orbit coupling or phonons, as the bare bands' conductivity masses, averaged over each edge's carriers at 300 K", "program": "The DFT code and BoltzTraP2 26.3.1", "known_error": "In our tests against HSE06 with spin–orbit coupling, r²SCAN's mean masses were 8% off for the electrons of 12 semiconductors and 13% off for the holes of nine, which were mostly too light."}, "notes": ["A carrier's mass is the harmonic mean over directions.", "The distance to the next band is the least at one k-point, among the states within 0.1 eV of the edge.", "Coordinates of k are in the reciprocal axes of the conventional cell.", "The remaining notes are on the crystal's structure and ground state.", "The gap in r²SCAN is typically 20 to 30% too narrow, by our tests."], "caution": "The crystal's structure or ground state is in some doubt; see the notes after the results.", "structure": {"cell": {"a": 6.676, "b": 6.679, "c": 12.823, "alpha": 94.93, "beta": 94.99, "gamma": 120.01}, "sites": [["Sc", "1a", 0, 0, 0], ["Sc", "1h", 0.5, 0.5, 0.5], ["Sc", "2i", 0.0821, 0.7482, 0.2461], ["Sc", "2i", 0.172, 0.8389, 0.5165], ["Sc", "2i", 0.3324, 0.6661, 0], ["Se", "2i", 0.0407, 0.3794, 0.1235], ["Se", "2i", 0.1358, 0.1169, 0.3785], ["Se", "2i", 0.198, 0.5216, 0.6213], ["Se", "2i", 0.2875, 0.2924, 0.8784], ["Se", "2i", 0.3688, 0.0352, 0.1216], ["Se", "2i", 0.441, 0.7837, 0.3787]], "relaxed_in": "r²SCAN", "starting_structure": "a guess, made by putting other elements into another crystal's structure, and relaxing or resizing it with learned potentials"}, "values": {"electron_mass_mₑ": 0.99, "electron_masses_by_direction_mₑ": {"at 9° from the normal to the bc plane": 0.57, "at 3° from b": 0.79, "normal to the ab plane": 30}, "electron_density_of_states_mass_mₑ": 3.3, "effective_density_of_conduction_states_at_300_K_per_cm3": 1.5e+20, "conduction_bottom_at": "zone-boundary point k = (0.5, 0, −0.5)", "distance_to_the_next_conduction_band_eV": 0.09, "hole_mass_mₑ": 0.55, "hole_masses_by_direction_mₑ": {"at 2° from b": 0.42, "at 9° from the normal to the bc plane": 0.43, "normal to the ab plane": 1.4}, "hole_density_of_states_mass_mₑ": 0.85, "effective_density_of_valence_states_at_300_K_per_cm3": 2e+19, "valence_top_at": "Γ", "distance_to_the_next_valence_band_eV": 0.0}, "ground_state": {"method": "r²SCAN", "program": "dft", "energy_above_hull_meV_per_atom": 9, "magnetic_order": "none"}, "notes_on_the_results": {"notes": ["The remaining notes are on the crystal's structure and ground state.", "The crystal lies 9 meV per atom above another structure of this formula, one from the Materials Project in space group Fddd."]}, "run_times": {"this_property": ["r²SCAN single point with band energies, 5 runs (20 atoms, 24 k-points): from 17 s (bands at 56 k-points) to 56 s (bands at 303 k-points) on 16 vCPUs (AMD EPYC), summing to 3.6 min.", "BoltzTraP2, band interpolation and Boltzmann transport (20 atoms, 9 bands, 582 irreducible k-points): 6 s on 4 vCPUs (AMD EPYC).", "Together these used 58 vCPU-minutes."]}}